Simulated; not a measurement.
{"formula": "RbMgAcBr6", "space_group": "P-31c", "property": "Bader charges", "method": {"name": "r²SCAN+rVV10, with Bader's analysis of the density", "program": "our DFT code", "known_error": "In our tests on over 100 crystals, our DFT code's and VASP's mean charges of an element differed by 0.01 e in the median, and by about 0.3 e at most, in perchlorates, where our DFT code's match a calculation with all the electrons."}, "notes": ["A Bader charge is not an oxidation state: in a salt it's usually smaller, and in an alloy it also counts how the atoms share the space.", "Our own script averages the atoms' charges, and gives any maximum of the density on a bond between two like atoms of a non-metal or metalloid to those atoms.", "The values leave out spin–orbit coupling.", "The remaining notes are on the crystal's structure and ground state.", "The gap of a halide in r²SCAN+rVV10 is typically 25 to 35% too narrow, by our tests.", "With spin–orbit coupling a gap in r²SCAN+rVV10 is usually too narrow, so it needn't be nearer the real one than the gap without."], "structure": {"cell": {"a": 7.487, "c": 13.981}, "sites": [["Rb", "2b", 0, 0, 0], ["Mg", "2c", "1/3", "2/3", 0.25], ["Ac", "2d", "2/3", "1/3", 0.25], ["Br", "12i", 0.0352, 0.3883, 0.1352]], "relaxed_in": "r²SCAN+rVV10", "starting_structure": "a calculated one from the Alexandria database"}, "values": {"mean_charges_e": {"Rb": 0.86, "Mg": 1.72, "Ac": 2.18, "Br": -0.79}, "mean_basin_volumes_Å3": {"Rb": 29.5, "Mg": 6.0, "Ac": 25.9, "Br": 44.3}}, "ground_state": {"method": "r²SCAN+rVV10", "program": "our DFT code", "energy_above_hull_meV_per_atom": 93, "magnetic_order": "none"}, "notes_on_the_results": {"notes": ["The basins leave out 3% of the cell, where the density is under 0.001 electrons per bohr³."]}, "run_times": {"this_property": ["Our DFT code, r²SCAN+rVV10 single point with Bader charges (18 atoms, 75 k-points): 31 s on 16 vCPUs (Intel Xeon)."]}}